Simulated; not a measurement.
{"formula": "SrCa2SnS4", "space_group": "P2/m", "property": "band gap", "method": {"name": "HSE06, without phonons or spin–orbit coupling, but for the values that name the coupling", "program": "dft", "known_error": "In our tests on 150 semiconductors to which it gave 1 to 4 eV, HSE06 missed the measured gap by 0.3 eV on average, and was up to about 1 eV too narrow in ionic ones."}, "notes": ["The change that spin–orbit coupling makes to the gap is from HSE06 made self-consistent with it.", "Coordinates of k are in the reciprocal axes of the conventional cell."], "structure": {"cell": {"a": 7.083, "b": 4.096, "c": 7.151, "beta": 109.34}, "sites": [["Sr", "1a", 0, 0, 0], ["Ca", "1f", 0, 0.5, 0.5], ["Ca", "1g", 0.5, 0, 0.5], ["Sn", "1e", 0.5, 0.5, 0], ["S", "2m", 0.2481, 0, 0.7381], ["S", "2n", 0.2561, 0.5, 0.2628]], "relaxed_in": "r²SCAN+rVV10", "starting_structure": "a calculated one from the Alexandria database"}, "values": {"band_gap_eV": 2.54, "gap_type": "indirect", "valence_top_at": "zone-boundary point k = (0, 0, 0.5)", "conduction_bottom_at": "Γ", "least_direct_gap_eV": 2.69, "least_direct_gap_at": "zone-boundary point k = (0.5, 0, 0)", "band_gap_with_spin_orbit_eV": 2.52, "least_direct_gap_with_spin_orbit_eV": 2.66}, "ground_state": {"method": "r²SCAN+rVV10", "program": "dft", "energy_above_hull_meV_per_atom": 55, "band_gap_eV": 2.03, "band_gap_with_spin_orbit_eV": 2.03, "magnetic_order": "none"}, "run_times": {"this_property": ["HSE06 single point with band energies (8 atoms, 54 k-points, bands at 7 k-points): 17 s on 16 vCPUs (AMD EPYC).", "HSE06 single point (8 atoms, 16 k-points): 10 s on 16 vCPUs (AMD EPYC).", "HSE06+SOC single point (8 atoms, 16 k-points): 25 s on 16 vCPUs (AMD EPYC).", "Together these used 14 vCPU-minutes."]}}